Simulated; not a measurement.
{"formula": "Li2ScPaTe4", "space_group": "P2/m", "property": "electric field gradients and quadrupole couplings", "method": {"name": "r²SCAN+rVV10", "program": "dft", "known_error": "In our tests on 74 crystals, none a known magnet or with a U, 83 quadrupole couplings lay typically 10% from the measured ones, but small ones can be far off, and in four salts with nearly degenerate d orbitals Fe's Mössbauer splittings were mostly 1.6 to 3 times too large."}, "notes": ["The gradients are for atoms at rest. Vzz is the tensor's principal value of largest size. A coupling is the size of eQVzz/h, for the isotope's tabulated quadrupole moment Q (Stone, IAEA, INDC(NDS)-0833, 2021). A site's number counts its element's sites in the structure's order.", "Spin–orbit coupling is left out, which can move the gradients at and beside Pa and Te. In our tests it moved some heavy elements' by next to nothing, and Bi's in Bi₂Se₃ by over half.", "The gradients are those of the magnetic state, whose order, uneven filling of the orbitals or slight distortion can give a site a gradient or an asymmetry that the structure's symmetry forbids. Where it makes a site's atoms differ, the largest is given. An NQR line leaves out the hyperfine field of that order, which would split it.", "The remaining notes are on the crystal's structure and ground state.", "Few compounds of Pa have been made, so a missing competing phase is likelier than usual.", "A partly filled 5f shell has several states in r²SCAN, and a calculation can end in one that is up to 0.1 eV per atom above the lowest, with another gap and another ranking of the magnetic orders. In our tests, r²SCAN's volumes for metals with moments on uranium, plutonium or americium ran from 6% too small to 15% too large.", "The ground state's moments on protactinium are the spins alone, without the orbital moments that spin–orbit coupling brings. The real moments on protactinium, and their order, may be quite different, and in many such metals they vanish.", "DFT can miss strong correlation in the 5f bands of protactinium, so the real states at the Fermi level may be quite different.", "r²SCAN+rVV10 can give a metal moments that are too large, or that the real one lacks, and can choose the wrong order."], "caution": "Some of these results are doubtful; see the notes after them.", "structure": {"cell": {"a": 7.354, "b": 4.17, "c": 7.486, "beta": 108.36}, "sites": [["Li", "1a", 0, 0, 0], ["Li", "1e", 0.5, 0.5, 0], ["Sc", "1f", 0, 0.5, 0.5], ["Pa", "1g", 0.5, 0, 0.5], ["Te", "2m", 0.2371, 0, 0.7489], ["Te", "2n", 0.2336, 0.5, 0.2395]], "relaxed_in": "r²SCAN+rVV10", "starting_structure": "a calculated one from the Alexandria database"}, "values": {"sites": {"Li1": {"Vzz_1e21_V_per_m2": 0.01}, "Li2": {"Vzz_1e21_V_per_m2": 0.0}, "Sc": {"Vzz_1e21_V_per_m2": -0.54, "asymmetry": 0.65, "Vzz_axis": "at 61° to its shortest bond (to Te)", "isotope": "45Sc", "quadrupole_coupling_size_MHz": 2.85, "highest_NQR_line_MHz": 0.584}, "Pa": {"Vzz_1e21_V_per_m2": null}, "Te1": {"Vzz_1e21_V_per_m2": -7.3, "asymmetry": 0.22}, "Te2": {"Vzz_1e21_V_per_m2": 8.85, "asymmetry": 0.14}}}, "ground_state": {"method": "r²SCAN+rVV10", "program": "dft", "energy_above_hull_meV_per_atom": 37, "magnetic_order": "antiferromagnetic"}, "notes_on_the_results": {"notes": ["In 10²¹ V/m², Vzz comes out as +9.67 (asymmetry 0.22) at Pa. That isn't given as a value, since the f shell may be partly filled, and this calculation can't be relied on for which of its orbitals are filled.", "At Li2, Vzz is under 0.005 in size, and is counted as zero.", "At Li1, Te1 and Te2, a coarser mesh of k-points may change the gradient by up to a quarter, or by 0.04 × 10²¹ V/m² where it is small.", "At Li1 the asymmetry comes out as 0.41, and 7Li's coupling and highest NQR line as 0.0067 and 0.0034 MHz. Only Vzz is given as a value, and it shows only that the gradient is near zero, since in a metal so small a one may be mostly the k-mesh's noise.", "The remaining notes are on the crystal's structure and ground state.", "Spin–orbit coupling takes the ground state's density of states at the Fermi level from 0.33 to 0.42 per eV per atom."]}, "run_times": {"this_property": ["r²SCAN+rVV10 single point with electric field gradients, 2 runs (16 atoms, spin-polarised): 72 s (216 k-points) and 2.4 min (468 k-points) on 16 vCPUs (Intel Xeon)."]}}